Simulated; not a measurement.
{"formula": "Fe7Ni2", "space_group": "P-3m1", "property": "optical response and colour of a metal", "method": {"name": "r²SCAN", "program": "dft", "known_error": "In our tests on 21 metals, its reflectance near 633 nm missed the measured one by 4 percentage points in the median, but by 19 to 28 in copper, TiN and AuAl₂, and in an earlier test by 38 in VN."}, "notes": ["The spectrum is that of independent particles, without local fields or spin–orbit coupling. The free electrons' damping isn't calculated, but taken as 0.1 eV. The transitions between bands are smeared by 0.1 eV, and their lifetimes, which would smooth peaks and dips, are left out.", "A reflectance is a flat surface's at normal incidence, and the colour is that of its mirror reflection in daylight. They and ε are means over polarisations. The film is free-standing and has that mean ε, and the sunlight is AM1.5G. The sphere is far smaller than the wavelength, and a value for a range is a mean over photon energy. The dip is the lowest clear local minimum from 390 to 750 nm, and its place is only rough.", "These are the figures of the magnetic order that is given, and can change much with that order. The plasma energy and colour can be far off if the moments are false.", "The lowest plasmon is taken as the first energy at which ε₁ rises through zero with an ε₂ under 2, or under 5 if that zero is sharp. The strongest peak of energy loss can lie far higher.", "The remaining notes are on the crystal's structure and ground state.", "r²SCAN puts the magnetic metals Cr, Fe and Co too low in energy beside many of their compounds, so one that has been made can seem unstable, most of all where that element is among its competing phases.", "r²SCAN can give a metal moments that are too large, or that the real one lacks, and can choose the wrong order."], "structure": {"cell": {"a": 4.035, "c": 7.409}, "sites": [["Fe", "1a", 0, 0, 0], ["Fe", "2c", 0, 0, 0.3336], ["Fe", "2d", "1/3", "2/3", 0.1104], ["Fe", "2d", "1/3", "2/3", 0.4446], ["Ni", "2d", "1/3", "2/3", 0.7794]], "relaxed_in": "r²SCAN", "starting_structure": "a calculated one from the Open Quantum Materials Database"}, "values": {"unscreened_plasma_energy_of_free_electrons_eV": 6.54, "least_unscreened_plasma_energy_over_polarisations_eV": 6.45, "polarisation_of_plasmon_and_onset": "none, as they are those of the mean ε", "lowest_plasmon_eV": 7.04, "interband_onset_eV": null, "reflectance_percent": {"450 nm": 54, "550 nm": 59, "633 nm": 62, "650 nm": 63}, "permittivity_at_633_nm": {"ε1": -7.6, "ε2": 19}, "dip_in_reflectance": {"wavelength_nm": 400, "reflectance_percent": 51}, "interband_ε2": {"0.5 eV": 31, "0.75 eV": 30, "1 eV": 31, "1.25 eV": 30, "1.5 eV": 25, "2 eV": 18, "3 eV": 14, "5 eV": 5.9}, "plasmonic_quality_−ε1/ε2_at_633_nm": 0.4, "colour_CIELAB": {"L*": 81, "a*": 1, "b*": 4, "C*": 4}, "sunlight_absorbed_by_an_opaque_piece_percent": 34, "daylight_through_a_10_nm_film_percent": 24, "width_of_hyperbolic_range_eV": 0.0, "absorption_of_a_small_sphere_in_water_um2_per_um3": {"400 to 700 nm": 16, "700 to 1350 nm": 4.5}, "mean_interband_ε2_from_800_to_2500_nm": 29}, "ground_state": {"method": "r²SCAN", "program": "dft", "energy_above_hull_meV_per_atom": 24, "magnetic_order": "ferromagnetic"}, "notes_on_the_results": {"notes": ["The free electrons' plasma energy is 6.54 eV (6.5 across c and 6.7 along c). With the transitions between bands, the lowest plasmon lies at 7.04 eV, where the mean ε₁ rises through zero and ε₂, with the free electrons' part, is 2.5. With such a loss a zero counts only if its width is under a fifth of its energy, and this one's width is 1.11 eV.", "Up to 8 eV, the mean ε₂ of the transitions between bands has a local peak of 5.9 at 7.6 eV. It is already over 1 at 0.3 eV, the lowest energy that is looked at, so no onset is given. A clear window, in which it stays under 1 just above the plasmon, is looked for only where the plasmon lies under 5 eV.", "At 633 nm, depending on the polarisation, it reflects 62% across c and 60% along c, a contrast of 2 points.", "The absorption of a small sphere of it in water has no strong, clear peak between 0.5 and 5 eV, but rises to 89 μm² per μm³ by 5 eV. The sphere's plasmon needs ε₁ near −3.5 and a small ε₂."]}, "run_times": {"this_property": ["r²SCAN single point with independent-particle optics (9 atoms, 1,029 k-points, 80 empty bands, spin-polarised): 36 min on 16 vCPUs (AMD EPYC)."]}}